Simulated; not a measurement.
{"material": "amorphous Si₆₂N₃₂H₆ at 2.383 g/cm³", "family": "covalent amorphous films", "design": {"base": "Si", "second": "N", "second_percent": 32, "third": "H", "third_percent": 6, "fourth": null, "fourth_percent": 0, "packing": 91}, "nominal_atomic_percent": {"H": 6.0, "N": 32.0, "Si": 62.0}, "method": "One cell of this glass, which learned potentials quenched from the melt and DFT then relaxed. One cell's values scatter about the glass's. Springs hindered gas molecules from forming while it was hot, and where there is Si they also hinder any O from bonding to C or H. The density is an input. So fast a quench leaves far more dangling bonds than a real film has, and the composition may really crystallise or unmix. VASP then calculated the cells in r²SCAN+rVV10 at one k-point, without spin. A cell counts as relaxed if no force is over 0.15 eV/Å. A learned potential proposes how the ions follow a strain or a field, and directions in which it slides are pinned. That can leave one cell's modulus a fifth too high. The moduli are Voigt's averages, an upper bound. Neighbours are counted within 0.4 Å of the sum of their covalent radii but not across four-membered rings, and their means are over the atoms other than hydrogen. The mean bond length averages each kind of bond's median, and leaves out bonds to hydrogen. The formation energy is from the elements' crystals and molecules, whose runs had their own cutoff and k-meshes, with no correction. The electrons' responses are plain r²SCAN's. The spectrum is of independent electrons on a finer mesh, with the empty bands raised by HSE06's shift. The index is at 633 nm, from ε∞ in a finite field, with that spectrum's dispersion. A defect's absorption can pull a cell's index below √ε∞.", "check_against_measurements": {"summary": "Against measurements on deposited films, at their measured densities, this method's mean error, and its root-mean-square error in a change, were: Young's modulus 15% high and 31% (9 cases, and 4 with no value); index 31% high and 76% (10 cases, and 7 with no value); dielectric constant κ 4% low and 23% (13 cases, and 1 with no value). Over amorphous materials of all sorts, they were 1% high and 2% for 50 bond lengths, and 1% high and 13% for 53 coordination numbers. The index did no better than predicting no change. No formation energy or thermal conductivity was compared.", "properties": {"Young's modulus": {"bar": "missed, with an error in a change of 31%, against a bar of 22% and 143% for predicting no change", "least_change_taken_as_resolved": "37%"}, "dielectric constant κ": {"bar": "missed, with an error in a change of 23%, against a bar of 15% and 40% for predicting no change", "least_change_taken_as_resolved": "27%"}, "mean bond length": {"bar": "missed, with an error in a change of 2.7% among films, against a bar of 2% and 22% for predicting no change", "least_change_taken_as_resolved": "4%"}, "mean coordination number": {"bar": "missed, with an error in a change of 13% (15% among films), against a bar of 10% and 69% for predicting no change", "least_change_taken_as_resolved": "17%"}}, "failed": {"refractive index": "an error in a change of 76%, against a bar of 3.5% and 18% for predicting no change"}}, "atoms_in_the_cell": {"H": 7, "N": 33, "Si": 65}, "density_g_per_cm3": 2.383, "youngs_modulus_gpa": 130.638, "mean_coordination": 3.704, "mean_bond_length_angstrom": 2.035, "formation_energy_ev_per_atom": -0.421, "pressure_gpa": -1.287, "bulk_modulus_gpa": 81.273, "shear_modulus_gpa": 53.014, "failures": [], "structure_from_the_learned_potential": {"cubic_cell_side_angstrom": 11.694, "positions_angstrom": {"H": [[9.94, 0.268, 1.846], [10.129, 2.819, 4.347], [7.696, 1.323, 4.614], [6.405, 1.061, 2.492], [1.938, 1.931, 3.474], [6.716, 3.226, 3.05], [7.53, 2.886, 5.147]], "N": [[3.907, 9.346, 4.975], [2.492, 9.513, 2.554], [5.314, 5.252, 2.14], [6.923, 7.28, 3.483], [3.681, 4.341, 6.607], [3.811, 0.522, 2.322], [1.134, 7.069, 3.22], [11.1, 5.232, 4.881], [5.322, 0.026, 4.624], [6.756, 9.489, 5.287], [4.395, 2.651, 4.259], [0.119, 10.561, 0.046], [9.448, 11.553, 1.058], [9.611, 8.793, 0.552], [2.948, 4.866, 3.804], [4.703, 10.604, 7.225], [0.602, 7.756, 0.233], [9.779, 7.222, 3.594], [2.468, 5.77, 1.093], [3.95, 7.214, 3.367], [4.791, 1.743, 6.789], [6.467, 4.039, 7.095], [1.132, 9.216, 5.023], [4.635, 3.142, 9.126], [11.366, 9.271, 2.522], [8.494, 9.639, 2.959], [3.377, 3.214, 1.693], [7.128, 1.961, 5.154], [2.513, 6.898, 5.817], [8.338, 5.096, 2.3], [8.266, 5.518, 5.183], [5.497, 5.366, 4.896], [11.221, 5.647, 1.88]], "Si": [[11.2, 6.21, 3.507], [2.117, 1.507, 10.557], [0.71, 7.843, 10.082], [9.178, 10.073, 9.744], [7.02, 9.016, 3.626], [11.578, 4.273, 9.126], [3.138, 5.934, 7.18], [8.102, 4.453, 10.074], [3.64, 9.316, 7.925], [10.145, 3.903, 10.972], [9.964, 4.088, 7.416], [9.811, 5.851, 5.998], [4.348, 1.45, 9.714], [1.778, 11.056, 11.416], [4.689, 7.27, 8.354], [3.574, 4.847, 2.142], [3.933, 8.912, 3.319], [3.317, 2.054, 2.974], [11.297, 9.076, 0.797], [11.031, 11.617, 6.672], [7.848, 9.201, 6.668], [0.972, 6.518, 1.408], [5.402, 0.043, 2.879], [8.588, 10.084, 1.237], [8.279, 6.748, 9.613], [5.459, 6.365, 3.477], [3.241, 10.749, 1.547], [0.517, 1.986, 8.821], [5.492, 9.656, 1.853], [6.912, 7.292, 7.713], [8.314, 6.259, 3.616], [3.989, 0.452, 7.634], [10.0, 8.066, 6.788], [5.211, 10.289, 5.581], [0.68, 1.83, 6.318], [8.63, 7.388, 0.159], [7.838, 3.416, 8.039], [1.59, 5.854, 9.11], [6.8, 4.225, 1.986], [5.083, 4.109, 10.515], [10.962, 3.522, 5.371], [3.185, 3.141, 11.692], [4.881, 3.357, 7.451], [11.164, 9.596, 5.529], [10.363, 11.446, 11.264], [4.131, 4.24, 4.913], [2.586, 6.484, 4.155], [6.775, 5.457, 6.096], [9.986, 8.979, 3.561], [8.858, 11.138, 7.696], [9.643, 5.394, 1.093], [5.457, 1.618, 5.202], [7.142, 10.231, 11.063], [1.979, 9.833, 9.456], [8.07, 1.274, 8.882], [4.904, 6.527, 10.551], [1.117, 8.942, 3.338], [1.466, 11.583, 7.865], [10.205, 8.026, 9.124], [2.571, 8.704, 5.921], [6.859, 3.149, 11.607], [10.174, 1.695, 10.066], [6.312, 8.124, 0.138], [2.871, 5.479, 11.083], [6.501, 0.883, 10.637]]}}, "structure_relaxed_by_dft": {"cubic_cell_side_angstrom": 11.694, "positions_angstrom": {"H": [[9.721, 0.403, 1.79], [10.175, 2.787, 4.381], [7.677, 1.35, 4.631], [6.354, 1.148, 2.551], [1.904, 1.961, 3.516], [6.746, 3.259, 3.1], [7.512, 2.917, 5.124]], "N": [[3.916, 9.361, 4.993], [2.511, 9.534, 2.546], [5.305, 5.237, 2.136], [6.935, 7.265, 3.464], [3.688, 4.359, 6.619], [3.775, 0.523, 2.348], [1.148, 7.09, 3.221], [11.096, 5.227, 4.888], [5.328, 0.04, 4.656], [6.763, 9.471, 5.272], [4.384, 2.66, 4.259], [0.057, 10.549, 11.682], [9.393, 11.513, 1.03], [9.579, 8.758, 0.555], [2.951, 4.894, 3.816], [4.766, 10.577, 7.249], [0.59, 7.759, 0.208], [9.795, 7.219, 3.62], [2.456, 5.791, 1.103], [3.97, 7.248, 3.374], [4.777, 1.755, 6.799], [6.454, 4.052, 7.1], [1.146, 9.229, 5.011], [4.675, 3.112, 9.144], [11.375, 9.266, 2.493], [8.545, 9.627, 2.992], [3.33, 3.224, 1.703], [7.127, 1.986, 5.195], [2.537, 6.931, 5.825], [8.349, 5.105, 2.276], [8.264, 5.52, 5.18], [5.502, 5.375, 4.886], [11.214, 5.685, 1.874]], "Si": [[11.216, 6.213, 3.516], [2.108, 1.503, 10.527], [0.72, 7.871, 10.064], [9.106, 10.048, 9.729], [7.026, 9.013, 3.585], [11.588, 4.283, 9.096], [3.156, 5.959, 7.188], [8.137, 4.409, 10.041], [3.686, 9.321, 7.969], [10.166, 3.867, 10.956], [9.941, 4.093, 7.416], [9.802, 5.857, 5.994], [4.327, 1.423, 9.732], [1.729, 11.072, 11.426], [4.722, 7.248, 8.383], [3.553, 4.849, 2.147], [3.96, 8.96, 3.319], [3.281, 2.056, 2.976], [11.268, 9.07, 0.771], [11.033, 11.619, 6.667], [7.85, 9.206, 6.655], [0.973, 6.546, 1.405], [5.377, 0.081, 2.903], [8.553, 10.038, 1.271], [8.302, 6.698, 9.573], [5.464, 6.371, 3.459], [3.229, 10.771, 1.479], [0.496, 1.977, 8.804], [5.542, 9.72, 1.902], [6.927, 7.301, 7.708], [8.325, 6.256, 3.609], [4.046, 0.429, 7.662], [10.023, 8.067, 6.777], [5.232, 10.291, 5.584], [0.739, 1.804, 6.289], [8.59, 7.366, 0.112], [7.818, 3.388, 8.012], [1.586, 5.874, 9.107], [6.799, 4.206, 1.98], [5.156, 3.982, 10.588], [10.995, 3.506, 5.408], [3.235, 3.151, 11.674], [4.872, 3.361, 7.474], [11.191, 9.604, 5.532], [10.298, 11.426, 11.236], [4.129, 4.249, 4.917], [2.607, 6.514, 4.159], [6.766, 5.473, 6.094], [10.03, 8.967, 3.568], [8.858, 11.134, 7.675], [9.649, 5.394, 1.067], [5.447, 1.634, 5.215], [7.085, 10.164, 11.051], [1.957, 9.873, 9.451], [8.037, 1.257, 8.862], [4.916, 6.411, 10.558], [1.132, 8.969, 3.312], [1.537, 11.611, 7.789], [10.207, 8.021, 9.117], [2.586, 8.739, 5.932], [7.0, 3.058, 11.632], [10.151, 1.678, 10.045], [6.244, 8.059, 0.192], [2.845, 5.42, 11.085], [6.49, 0.84, 10.648]]}}, "run_times": ["melt and quenches on learned NEPs in LAMMPS, and an anneal on PET-MAD-S 1.6, 6 runs (105 to 106 atoms): 3,715 to 6,214 s each on 4 vCPUs (AMD EPYC).", "r²SCAN+rVV10 relaxation in VASP, 6 runs (105 to 106 atoms): 374 to 1,334 s each on 16 vCPUs (AMD EPYC, Intel Xeon).", "r²SCAN response to a field in VASP, 4 runs (105 to 106 atoms): 958 to 3,574 s each on 16 vCPUs (AMD EPYC, Intel Xeon).", "r²SCAN+rVV10 force constants in VASP, 4 runs (105 to 106 atoms): 474 to 918 s each on 16 vCPUs (AMD EPYC, Intel Xeon).", "r²SCAN+rVV10 elastic constants in VASP, 6 runs (105 to 106 atoms): 839 to 1,845 s each on 16 vCPUs (AMD EPYC, Intel Xeon).", "HSE06 levels in VASP, 4 runs (105 to 106 atoms): 135 to 188 s each on 16 vCPUs (AMD EPYC, Intel Xeon).", "r²SCAN optical spectrum in VASP, 4 runs (105 to 106 atoms): 402 to 896 s each on 16 vCPUs (AMD EPYC, Intel Xeon).", "r²SCAN response to a field in VASP (again, by damped steps, as the Born charges had missed their sum rule) (105 atoms): 4,651 s on 16 vCPUs (AMD EPYC)."]}